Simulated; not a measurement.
{"formula": "CaRhSi4", "space_group": "C2/m", "property": "electric field gradients and quadrupole couplings", "method": {"name": "r²SCAN", "program": "dft", "known_error": "In our tests on 74 crystals, 83 quadrupole couplings of various elements lay typically 10% from the measured ones, and within 25% four times in five, though small ones can be far off."}, "notes": ["The gradients are for atoms at rest. Vzz is the tensor's principal value of largest size. A coupling is the size of eQVzz/h, for the isotope's tabulated quadrupole moment Q (Stone, IAEA, INDC(NDS)-0833, 2021). A site's number counts its element's sites in the structure's order."], "caution": "Some of these results are doubtful; see the notes after them.", "values": {"sites": {"Ca": {"Vzz_1e21_V_per_m2": 1.9, "asymmetry": 0.99, "isotope": "43Ca", "quadrupole_coupling_size_MHz": 1.88, "highest_NQR_line_MHz": 0.359}, "Rh": {"Vzz_1e21_V_per_m2": -4.07, "asymmetry": 0.5}, "Si1": {"Vzz_1e21_V_per_m2": -2.96, "asymmetry": 0.76}, "Si2": {"Vzz_1e21_V_per_m2": 4.06, "asymmetry": 0.28}, "Si3": {"Vzz_1e21_V_per_m2": -3.27, "asymmetry": 0.83}}}, "structure": {"cell": {"a": 10.105, "b": 5.762, "c": 8.239, "beta": 117.3}, "sites": [["Ca", "4i", 0.1858, 0, 0.7869], ["Rh", "4i", 0.4636, 0, 0.1947], ["Si", "4g", 0, 0.229, 0], ["Si", "4i", 0.2321, 0, 0.1933], ["Si", "8j", 0.1328, 0.2118, 0.3723]], "relaxed_in": "r²SCAN", "starting_structure": "a calculated one from the Alexandria database"}, "ground_state": {"method": "r²SCAN", "program": "dft", "energy_above_hull_meV_per_atom": 78, "magnetic_order": "none"}, "notes_on_the_results": {"notes": ["At Rh, Si1, Si2 and Si3, a coarser mesh of k-points may change the gradient by up to a quarter, or by 0.04 × 10²¹ V/m² where it is small.", "Where the asymmetry is near 1, Vzz's sign and axis say little."]}, "run_times": {"this_property": ["r²SCAN single point with electric field gradients, 2 runs (12 atoms): 9 s (400 k-points) and 19 s (968 k-points) on 16 vCPUs (AMD EPYC)."]}}